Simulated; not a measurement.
{"formula": "ZnMnO3", "space_group": "Pnma", "property": "a calculation that gave no result", "of": {"calculation": "magnetocrystalline anisotropy", "settings": {"functional": "r2SCAN", "self-consistent": false}}, "method": {"name": "magnetocrystalline anisotropy, for the crystal as relaxed in r²SCAN+U (U = 1.7 eV on Mn)", "program": "dft"}, "notes": ["The remaining notes are on the crystal's structure and ground state.", "In our tests on oxides, the gap in r²SCAN with a U missed measured ones by 0.5 eV on average, and was about as often too wide as too narrow.", "r²SCAN+U can choose the wrong magnetic order, or give one to a crystal that really has none."], "caution": "The crystal's structure or ground state is in some doubt; see the notes after the results.", "structure": {"cell": {"a": 9.446, "b": 2.934, "c": 8.053}, "sites": [["Zn", "4c", 0.1095, 0.25, 0.0943], ["Mn", "4c", 0.0694, 0.25, 0.6334], ["O", "4c", 0.025, 0.25, 0.8601], ["O", "4c", 0.0631, 0.25, 0.3947], ["O", "4c", 0.3037, 0.25, 0.1434]], "relaxed_in": "r²SCAN+U (U = 1.7 eV on Mn)", "starting_structure": "a calculated one from the Alexandria database"}, "ground_state": {"method": "r²SCAN+U", "program": "dft", "energy_above_hull_meV_per_atom": 88, "magnetic_order": "ferromagnetic", "kind_of_order_is_decided_in_this_method": false}, "notes_on_the_results": {"notes": ["The anisotropy is not settled, since the spins' response to spin–orbit coupling comes out unstable. An unstable response may be the method's fault, or the calculated collinear order may be no minimum.", "The remaining notes are on the crystal's structure and ground state.", "Another structure of this formula, one from the Materials Project in space group R-3, lies 81 meV per atom below the crystal.", "The magnetic order is undecided, since the lowest states are too close to rank with confidence.", "The gap depends on the order: in r²SCAN+U and on the same k-points, another state, with opposed spins and no net moment, has a gap that is 0.07 eV wider."]}, "run_times": {"this_calculation": ["r²SCAN single point with force-theorem magnetic anisotropy, stopped by an error, 3 runs (20 atoms, 48 k-points, spin-polarised): 25 to 38 s each on 16 vCPUs (AMD EPYC), summing to 90 s."]}}